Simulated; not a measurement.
{"material": "amorphous SiO₂/largely crystalline HfO₂ with an oxide layer of 50% Sc and 50% V", "family": "dipole layers between amorphous silica and largely crystalline hafnia", "design": {"dopant": "Sc", "codopant": "V", "share": 50}, "added_cations_1e14_per_cm2": {"Sc": 3.63, "V": 3.63}, "method": "Learned potentials made this structure. NEP89 quenched the two films, and PET-MAD relaxed them, and then, with every mass set to 25 u, melted the middle of the stack at 5000 K, held it at 3200 K for 4.5 ps, cooled it to 1400 K in 9 ps and then to 100 K, and relaxed it. r²SCAN at 500 eV (PAW, Γ point, dipole correction) then relaxed it for up to 12 steps, towards 0.12 eV/Å. Atoms tagged 0 stayed where the potentials put them, and those tagged 2 moved as one body. The undoped stacks' and crystalline oxides' values were calculated beforehand in the DFT code, with the same PAW files. A threshold shift is the vacuum step of a blank, which is the same stack with a layer of HfO₂, less this stack's.", "check_against_measurements": "This method missed its check: for six elements, differences between mean shifts were 0.32 V off, where 0.25 was allowed and predicting no change gives 0.44. That supports a large change's direction, and not its size. The other quantities are unchecked. Measured with Sc alone, in other stacks: −0.05 V for a whole film of its oxide, with fixed charge taken out (Adachi et al., ECS Transactions 11(4), 157, 2007). No measured shift was compared for V.", "limits": "There is no silicon channel, gate metal or fixed charge, and the layer was put at the interface by hand. The potentials have no explicit long-range electrostatics. PET-MAD's energies favour large dipoles more than r²SCAN's do, so it probably exaggerates differences between layers. The slab's free faces can set its gap. The melt's height is fixed by an assumed volume for each oxide, which the added thickness mostly repeats.", "note": "This is one small glass. Its step scatters from glass to glass by 0.6 to 1.2 V, depending on the layer, so only the mean of many is a prediction. A state's shares are as the DFT code divides it among the atoms, and another division would give other shares.", "zero_of_the_shifts": "The blank only adds HfO₂ to HfO₂, which should shift nothing, yet its vacuum step lies 0.26 ± 0.05 V from that of the stack with no layer, for an unknown cause. So the zero of these shifts is unsure by about that much, and those from the blank were mostly more negative than the measured ones. This layer's mean shift is negative from the blank and positive from the stack with no layer, so the calculation doesn't show which way it moves a threshold.", "threshold_shift_of_all_cells_V": {"mean": -0.174, "standard_error": 0.071, "cells": 126, "mean_from_the_stack_with_no_layer": 0.092}, "r2SCAN": {"vacuum_step_hafnia_less_silica_eV": -1.126, "slab_gap_eV": 1.623, "highest_filled_state_shares": {"Si": 0.0, "O": 0.96, "Hf": 0.04, "V": 0.0, "Sc": 0.0}, "lowest_empty_state_shares": {"Si": 0.01, "O": 0.25, "Hf": 0.01, "V": 0.73, "Sc": 0.0}, "threshold_shift_V": -0.966, "largest_force_left_eV_per_angstrom": 0.078, "dopants": {"Sc": {"effective_coordination_number": 4.77, "oxygen_bond_angstrom": 2.071, "share_of_its_oxygens_on_Si": 0.18, "share_of_its_oxygens_on_Hf": 0.68}, "V": {"effective_coordination_number": 4.17, "oxygen_bond_angstrom": 1.74, "share_of_its_oxygens_on_Si": 0.19, "share_of_its_oxygens_on_Hf": 0.56}}, "Si_O_Si_bridges": 43, "oxygens_on_one_Si": 10, "O_O_bonds": 0}, "structure_from_the_learned_potentials": {"cell_angstrom": [10.5, 10.5, 29.0], "elements": "Si O Si Si Si O O O O Si O O Si O O O O O Si O O Si O O Si Si O Si O Si O O O O Si O O Si O Si O O O Si Si O Si Si Si O Si O O O Si O O O O O O O O Si O O O O O Si O O O Hf Hf Hf Hf Hf Hf O Hf O Hf O O O O O Hf Hf O O O O Hf O O O Hf O O O O O Hf O O O O Hf Hf Hf Hf O O O O O O O O Hf O Hf O O O Hf O O O O Hf O O O O Hf O Hf O O Hf O O V O Sc Sc O V O O O O O Sc V Sc O O O O O O O O V", "tags": "111101100011101111100011001001100010010001111001001111000110010000110111121221211111212122211222211112121211212212112211112112211122112222221222111111111111111111111111", "positions_angstrom": [[0.196, 6.497, 11.203], [9.261, 10.402, 12.39], [6.558, 7.76, 11.799], [2.372, 7.421, 9.398], [8.864, 7.868, 6.257], [10.476, 2.173, 11.675], [1.602, 6.414, 10.384], [5.533, 2.681, 6.594], [7.373, 4.471, 5.954], [2.384, 2.802, 8.81], [3.191, 7.933, 14.985], [9.125, 3.718, 10.084], [5.39, 5.009, 11.695], [10.433, 10.126, 8.485], [4.556, 10.291, 10.618], [8.898, 1.015, 9.801], [9.672, 7.113, 10.043], [3.318, 1.77, 9.614], [8.213, 7.318, 9.34], [9.747, 3.645, 5.306], [7.304, 3.575, 8.399], [9.928, 2.061, 5.686], [6.495, 6.14, 12.03], [2.725, 8.666, 10.346], [4.35, 5.27, 8.714], [6.373, 3.944, 7.105], [2.312, 9.238, 19.651], [0.784, 9.171, 7.473], [3.167, 4.187, 8.595], [3.513, 4.329, 13.946], [8.627, 6.93, 15.447], [6.188, 0.344, 5.576], [8.029, 0.079, 7.421], [1.421, 7.861, 8.159], [0.049, 3.551, 10.811], [2.064, 2.247, 7.347], [4.922, 0.519, 7.928], [6.351, 2.07, 11.688], [10.311, 8.581, 6.336], [8.949, 4.845, 6.087], [3.718, 6.763, 8.794], [1.938, 4.129, 14.013], [7.452, 8.406, 12.965], [8.463, 4.522, 8.9], [4.692, 0.927, 9.508], [1.906, 10.106, 6.79], [2.13, 1.106, 6.213], [9.251, 1.144, 11.373], [5.07, 1.144, 6.428], [5.334, 5.141, 7.446], [3.785, 9.155, 11.46], [4.978, 8.146, 11.864], [5.946, 1.76, 10.158], [7.638, 5.818, 9.336], [7.746, 10.481, 5.815], [3.649, 1.097, 5.63], [9.071, 6.394, 5.582], [5.061, 5.006, 10.13], [6.037, 3.58, 12.053], [9.815, 1.931, 7.315], [0.899, 1.515, 5.215], [5.858, 1.009, 12.866], [9.45, 4.824, 7.644], [9.256, 0.728, 8.254], [8.181, 7.773, 7.742], [7.981, 8.925, 5.376], [4.049, 5.1, 12.612], [7.948, 1.928, 12.027], [8.751, 1.072, 5.098], [2.668, 9.366, 14.416], [7.205, 8.143, 10.316], [1.108, 3.218, 9.662], [2.096, 6.359, 20.325], [7.04, 9.081, 23.473], [4.216, 6.81, 16.153], [8.79, 6.497, 22.374], [5.288, 1.246, 22.371], [3.578, 4.709, 19.661], [5.288, 6.495, 22.375], [6.773, 2.543, 14.705], [6.893, 5.436, 19.656], [9.804, 4.54, 15.289], [8.918, 2.276, 18.71], [5.241, 4.426, 18.596], [1.787, 10.376, 23.842], [10.235, 10.034, 17.897], [0.043, 5.089, 21.894], [10.398, 2.071, 17.277], [0.039, 9.084, 23.474], [1.788, 6.496, 22.378], [0.036, 10.338, 21.889], [0.158, 7.664, 19.171], [1.581, 1.095, 20.143], [3.537, 10.333, 21.887], [0.039, 3.832, 23.475], [7.04, 2.359, 22.083], [1.786, 2.682, 23.899], [7.68, 3.772, 18.921], [8.061, 0.626, 13.946], [2.953, 9.513, 12.808], [8.73, 1.055, 20.228], [8.79, 7.933, 23.901], [4.747, 2.039, 16.302], [5.288, 10.374, 23.844], [10.447, 0.166, 15.978], [0.04, 7.614, 22.083], [7.359, 9.341, 17.765], [7.017, 6.746, 18.292], [8.787, 10.375, 23.848], [3.588, 0.443, 19.647], [8.79, 1.246, 22.373], [3.539, 9.082, 23.472], [0.204, 5.628, 19.574], [1.789, 7.936, 23.902], [5.391, 1.139, 20.266], [1.86, 4.652, 18.607], [7.041, 10.332, 21.888], [3.538, 7.608, 22.086], [4.163, 5.079, 15.245], [8.6, 9.056, 19.956], [5.095, 9.171, 19.875], [6.965, 10.337, 19.66], [0.038, 2.366, 22.08], [1.483, 2.648, 18.588], [10.362, 3.494, 19.524], [7.04, 7.608, 22.084], [8.786, 5.124, 23.845], [3.671, 7.808, 19.758], [1.11, 9.368, 14.906], [10.488, 7.336, 12.537], [5.289, 2.682, 23.898], [3.535, 5.081, 21.892], [0.159, 9.575, 19.772], [6.41, 0.136, 15.242], [7.036, 5.082, 21.89], [3.538, 2.359, 22.084], [5.287, 5.123, 23.848], [3.537, 3.83, 23.475], [8.79, 2.683, 23.901], [1.786, 1.248, 22.37], [3.61, 0.073, 15.099], [5.289, 7.933, 23.898], [7.039, 3.83, 23.473], [1.789, 5.125, 23.854], [5.772, 8.022, 16.036], [5.386, 1.724, 14.578], [7.336, 4.508, 16.407], [9.203, 8.07, 13.82], [6.239, 3.152, 17.439], [8.769, 6.172, 20.242], [2.978, 1.471, 16.238], [5.052, 6.268, 20.324], [9.63, 5.752, 17.75], [3.64, 6.816, 18.039], [7.176, 1.402, 18.064], [0.132, 4.91, 11.652], [8.678, 7.74, 18.418], [8.772, 5.434, 16.236], [0.677, 3.146, 15.142], [1.525, 1.296, 15.202], [4.856, 10.156, 17.608], [9.486, 1.65, 14.799], [2.53, 0.789, 17.732], [8.932, 9.683, 15.068], [4.146, 2.781, 13.927], [3.369, 2.718, 19.434], [2.318, 3.061, 16.6], [6.076, 9.586, 16.654]]}, "structure_after_r2SCAN": {"cell_angstrom": [10.5, 10.5, 29.0], "elements": "Si O Si Si Si O O O O Si O O Si O O O O O Si O O Si O O Si Si O Si O Si O O O O Si O O Si O Si O O O Si Si O Si Si Si O Si O O O Si O O O O O O O O Si O O O O O Si O O O Hf Hf Hf Hf Hf Hf O Hf O Hf O O O O O Hf Hf O O O O Hf O O O Hf O O O O O Hf O O O O Hf Hf Hf Hf O O O O O O O O Hf O Hf O O O Hf O O O O Hf O O O O Hf O Hf O O Hf O O V O Sc Sc O V O O O O O Sc V Sc O O O O O O O O V", "tags": "111101100011101111100011001001100010010001111001001111000110010000110111121221211111212122211222211112121211212212112211112112211122112222221222111111111111111111111111", "positions_angstrom": [[0.21, 6.582, 11.186], [9.294, 10.494, 12.418], [6.589, 7.868, 11.76], [2.404, 7.475, 9.383], [8.864, 7.868, 6.257], [10.466, 2.251, 11.682], [1.653, 6.54, 10.444], [5.533, 2.681, 6.594], [7.373, 4.471, 5.954], [2.384, 2.802, 8.81], [3.183, 8.202, 14.895], [9.125, 3.729, 10.072], [5.475, 5.132, 11.635], [10.433, 10.126, 8.485], [4.713, 10.332, 10.575], [8.91, 1.028, 9.796], [9.699, 7.163, 10.004], [3.29, 1.747, 9.617], [8.227, 7.339, 9.329], [9.747, 3.645, 5.306], [7.304, 3.575, 8.399], [9.928, 2.061, 5.686], [6.579, 6.25, 11.988], [2.814, 8.789, 10.206], [4.35, 5.27, 8.714], [6.373, 3.944, 7.105], [2.389, 9.539, 19.304], [0.784, 9.171, 7.473], [3.167, 4.187, 8.595], [3.487, 4.587, 13.802], [8.727, 7.402, 15.348], [6.188, 0.344, 5.576], [8.029, 0.079, 7.421], [1.421, 7.861, 8.159], [0.052, 3.613, 10.793], [2.064, 2.247, 7.347], [4.922, 0.519, 7.928], [6.341, 2.204, 11.598], [10.311, 8.581, 6.336], [8.949, 4.845, 6.087], [3.718, 6.763, 8.794], [1.906, 4.513, 13.843], [7.453, 8.582, 12.896], [8.458, 4.534, 8.894], [4.708, 0.981, 9.48], [1.906, 10.106, 6.79], [2.13, 1.106, 6.213], [9.274, 1.197, 11.356], [5.07, 1.144, 6.428], [5.334, 5.141, 7.446], [3.848, 9.23, 11.363], [4.988, 8.18, 11.806], [5.906, 1.923, 10.077], [7.661, 5.837, 9.352], [7.746, 10.481, 5.815], [3.649, 1.097, 5.63], [9.071, 6.394, 5.582], [5.141, 5.042, 10.079], [6.132, 3.717, 12.017], [9.815, 1.931, 7.315], [0.899, 1.515, 5.215], [5.764, 1.198, 12.767], [9.45, 4.824, 7.644], [9.256, 0.728, 8.254], [8.181, 7.773, 7.742], [7.981, 8.925, 5.376], [4.093, 5.275, 12.464], [7.926, 1.959, 11.943], [8.751, 1.072, 5.098], [2.695, 9.62, 14.258], [7.231, 8.208, 10.269], [1.109, 3.234, 9.657], [2.145, 6.677, 20.021], [7.112, 9.363, 23.156], [4.259, 7.038, 15.968], [8.862, 6.779, 22.057], [5.36, 1.527, 22.054], [3.653, 5.04, 19.308], [5.36, 6.776, 22.058], [6.71, 2.789, 14.585], [6.968, 5.711, 19.337], [9.715, 4.915, 14.873], [8.972, 2.56, 18.391], [5.323, 4.706, 18.27], [1.859, 10.658, 23.525], [10.238, 10.488, 17.686], [0.115, 5.37, 21.578], [10.461, 2.472, 16.941], [0.112, 9.366, 23.157], [1.86, 6.777, 22.061], [0.108, 10.619, 21.573], [0.213, 7.972, 18.784], [1.651, 1.386, 19.833], [3.609, 10.614, 21.57], [0.112, 4.113, 23.159], [7.112, 2.64, 21.767], [1.859, 2.964, 23.582], [7.764, 4.082, 18.51], [8.021, 0.912, 13.912], [2.97, 9.652, 12.651], [8.77, 1.369, 19.932], [8.862, 8.214, 23.584], [4.731, 2.285, 16.144], [5.36, 10.656, 23.527], [10.506, 0.538, 15.767], [0.112, 7.896, 21.766], [7.324, 9.63, 17.526], [7.083, 7.042, 18.0], [8.859, 10.656, 23.531], [3.661, 0.746, 19.286], [8.862, 1.528, 22.056], [3.612, 9.363, 23.155], [0.26, 5.934, 19.255], [1.861, 8.217, 23.585], [5.453, 1.434, 19.944], [1.9, 4.953, 18.32], [7.113, 10.613, 21.571], [3.61, 7.889, 21.769], [4.204, 5.308, 15.075], [8.682, 9.336, 19.646], [5.2, 9.43, 19.638], [7.036, 10.64, 19.392], [0.111, 2.647, 21.764], [1.528, 2.96, 18.325], [10.404, 3.78, 19.235], [7.112, 7.89, 21.768], [8.858, 5.405, 23.528], [3.746, 8.122, 19.513], [1.129, 9.693, 14.708], [10.495, 7.467, 12.486], [5.361, 2.964, 23.581], [3.607, 5.362, 21.575], [0.22, 9.863, 19.489], [6.366, 0.398, 15.106], [7.109, 5.364, 21.573], [3.61, 2.64, 21.767], [5.359, 5.405, 23.531], [3.61, 4.112, 23.158], [8.863, 2.964, 23.584], [1.858, 1.529, 22.053], [3.625, 0.361, 14.867], [5.361, 8.215, 23.581], [7.111, 4.111, 23.156], [1.861, 5.406, 23.538], [5.767, 8.298, 15.836], [5.303, 1.969, 14.425], [7.276, 4.974, 16.046], [9.298, 8.488, 13.64], [6.327, 3.482, 17.068], [8.841, 6.45, 19.926], [2.924, 1.835, 15.922], [5.135, 6.544, 20.016], [9.676, 5.971, 17.436], [3.706, 7.004, 17.843], [7.244, 1.696, 17.734], [0.125, 4.992, 11.597], [8.736, 8.046, 18.065], [8.776, 5.801, 15.93], [0.609, 3.519, 14.936], [1.531, 1.681, 14.832], [4.762, 10.442, 17.442], [9.455, 1.991, 14.628], [2.436, 1.098, 17.37], [8.945, 10.028, 15.016], [4.021, 2.998, 13.808], [3.434, 3.019, 19.092], [2.349, 3.424, 16.321], [6.002, 9.855, 16.481]]}, "run_times": ["melt and quench of 2 cells with the learned potential PET-MAD, 64 runs (168 atoms): 1,994 to 5,073 s each on 4 vCPUs (AMD EPYC, Intel Xeon).", "r²SCAN relaxation, 128 runs (168 atoms): 128 to 999 s each on 16 vCPUs (AMD EPYC, Intel Xeon).", "HSE06 single point, 4 runs (168 atoms): 721 to 1,553 s each on 16 vCPUs (AMD EPYC, Intel Xeon)."]}